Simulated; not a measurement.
{"series": "Core levels after adsorption of GaEt3 on bare silicides and aluminides", "what_changes": "the compound", "about": "These values are gathered from the members' own records, and the series may have further members that aren't given here. A pair of members is compared in the methods that have both. The methods disagree on it if two put it in opposite orders, each by more than any stated margin, and it's otherwise too close to tell if one is within that margin. Signs are counted likewise. A percentage is null where the mean size is within the margin. Agreement between methods doesn't show that they're right.", "quantities": [{"quantity": "Ga 2p3/2 binding energy from the Fermi level, in eV", "methods_and_checks": ["Plane-wave PAW DFT in VASP 6.6.1, as the difference of total energies with and without a core hole, corrected on a surface for the hole's periodic images. Each functional takes the same structure, which r²SCAN+rVV10 in our DFT code relaxed, mostly from a learned potential's proposal. Each element's binding energies are tied to one measured line, so the functionals' agreement on their size shows little, and it's their changes between members that test them. The runs have a frozen core, and on our test molecules r²SCAN's 2p shifts of Al, Si, P and S were on average 6 to 7% larger than all-electron PySCF's, by up to 0.6 eV, and some metals' were off by as large a share or more. A small shift whose initial- and final-state parts nearly cancel can be off by a larger one. A member with unlike atoms of an element gives the sort that its note names. Unless the quantity names an element, that atom can be of another element from one member to the next, as the one that binds comes first. Outside metals each face has its own zero, its vacuum level, so a change of binding energy between faces includes that of their potentials, and spectra wouldn't show it as it stands. Members can differ in their site and coverage, and their own records have the known errors."], "members": [{"member": "bare C54-TiSi₂(001)", "note": "2p3/2 of Ga in GaEt3, bonded to 3 C, and to Si and Ti of the surface; its sort is unchecked against measurements", "r²SCAN": 1116.15, "RPBE": 1116.1, "PBEsol": 1116.07}, {"member": "bare CoSi₂(111), ending in a Si–Co–Si trilayer", "note": "2p3/2 of Ga in GaEt3 (which has no bond to the surface), bonded to 3 C; its own record has a doubt; its sort is unchecked against measurements", "r²SCAN": 1115.05, "RPBE": 1115.1, "PBEsol": 1115.1}, {"member": "bare NiSi(010), in the setting Pnma, whose b is the shortest axis", "note": "2p3/2 of Ga in GaEt3, bonded to 3 C, and to 2 Ni of the surface; its own record has a doubt; its sort is unchecked against measurements", "r²SCAN": 1116.18, "RPBE": 1116.16, "PBEsol": 1116.13}, {"member": "bare RuAl(110)", "note": "2p3/2 of Ga in GaEt3, bonded to 2 C, and to 2 Ru and Al of the surface; its own record has a doubt; its sort is unchecked against measurements", "r²SCAN": 1116.15, "RPBE": 1116.13, "PBEsol": 1116.11}], "agreement": {"margin": 0.1, "all methods": {"on_each_member's_sign": {"agree": 4, "disagree": 0}, "on_each_pair's_order": {"agree": 3, "disagree": 0, "too_close_to_tell": 3}}, "RPBE against r²SCAN": {"on_each_member's_sign": {"agree": 4, "disagree": 0}, "on_each_pair's_order": {"agree": 3, "disagree": 0, "too_close_to_tell": 3}, "mean_difference": -0.01, "mean_absolute_difference_as_percent_of_the_mean_size": 0.0, "mean_absolute_difference_in_changes_between_members_as_percent_of_their_mean_size": 8.8}, "PBEsol against r²SCAN": {"on_each_member's_sign": {"agree": 4, "disagree": 0}, "on_each_pair's_order": {"agree": 3, "disagree": 0, "too_close_to_tell": 3}, "mean_difference": -0.03, "mean_absolute_difference_as_percent_of_the_mean_size": 0.0, "mean_absolute_difference_in_changes_between_members_as_percent_of_their_mean_size": 11.8}}}, {"quantity": "shift from free GaEt3's Ga bonded to 3 C, in eV", "methods_and_checks": ["Plane-wave PAW DFT in VASP 6.6.1, as the difference of total energies with and without a core hole, corrected on a surface for the hole's periodic images. Each functional takes the same structure, which r²SCAN+rVV10 in our DFT code relaxed, mostly from a learned potential's proposal. Each element's binding energies are tied to one measured line, so the functionals' agreement on their size shows little, and it's their changes between members that test them. The runs have a frozen core, and on our test molecules r²SCAN's 2p shifts of Al, Si, P and S were on average 6 to 7% larger than all-electron PySCF's, by up to 0.6 eV, and some metals' were off by as large a share or more. A small shift whose initial- and final-state parts nearly cancel can be off by a larger one. A member with unlike atoms of an element gives the sort that its note names. Unless the quantity names an element, that atom can be of another element from one member to the next, as the one that binds comes first. Outside metals each face has its own zero, its vacuum level, so a change of binding energy between faces includes that of their potentials, and spectra wouldn't show it as it stands. Members can differ in their site and coverage, and their own records have the known errors."], "members": [{"member": "bare C54-TiSi₂(001)", "note": "2p3/2 of Ga in GaEt3, bonded to 3 C, and to Si and Ti of the surface; counted from free GaEt3's Ga bonded to 3 C; its sort is unchecked against measurements", "r²SCAN": -2.85, "RPBE": -2.85, "PBEsol": -2.75}, {"member": "bare CoSi₂(111), ending in a Si–Co–Si trilayer", "note": "2p3/2 of Ga in GaEt3 (which has no bond to the surface), bonded to 3 C; counted from free GaEt3's Ga bonded to 3 C; its own record has a doubt; its sort is unchecked against measurements", "r²SCAN": -2.43, "RPBE": -2.45, "PBEsol": -2.37}, {"member": "bare NiSi(010), in the setting Pnma, whose b is the shortest axis", "note": "2p3/2 of Ga in GaEt3, bonded to 3 C, and to 2 Ni of the surface; counted from free GaEt3's Ga bonded to 3 C; its own record has a doubt; its sort is unchecked against measurements", "r²SCAN": -1.86, "RPBE": -1.91, "PBEsol": -1.8}, {"member": "bare RuAl(110)", "note": "2p3/2 of Ga in GaEt3, bonded to 2 C, and to 2 Ru and Al of the surface; counted from free GaEt3's Ga bonded to 3 C; its own record has a doubt; its sort is unchecked against measurements", "r²SCAN": -1.87, "RPBE": -1.9, "PBEsol": -1.75}], "agreement": {"margin": 0.1, "all methods": {"on_each_member's_sign": {"agree": 4, "disagree": 0}, "on_each_pair's_order": {"agree": 5, "disagree": 0, "too_close_to_tell": 1}}, "RPBE against r²SCAN": {"on_each_member's_sign": {"agree": 4, "disagree": 0}, "on_each_pair's_order": {"agree": 5, "disagree": 0, "too_close_to_tell": 1}, "mean_difference": -0.025, "mean_absolute_difference_as_percent_of_the_mean_size": 1.1, "mean_absolute_difference_in_changes_between_members_as_percent_of_their_mean_size": 4.5}, "PBEsol against r²SCAN": {"on_each_member's_sign": {"agree": 4, "disagree": 0}, "on_each_pair's_order": {"agree": 5, "disagree": 0, "too_close_to_tell": 1}, "mean_difference": 0.085, "mean_absolute_difference_as_percent_of_the_mean_size": 3.8, "mean_absolute_difference_in_changes_between_members_as_percent_of_their_mean_size": 6.2}}}, {"quantity": "C 1s binding energy from the Fermi level, in eV", "methods_and_checks": ["Plane-wave PAW DFT in VASP 6.6.1, as the difference of total energies with and without a core hole, corrected on a surface for the hole's periodic images. Each functional takes the same structure, which r²SCAN+rVV10 in our DFT code relaxed, mostly from a learned potential's proposal. Each element's binding energies are tied to one measured line, so the functionals' agreement on their size shows little, and it's their changes between members that test them. The runs have a frozen core, and on our test molecules r²SCAN's 2p shifts of Al, Si, P and S were on average 6 to 7% larger than all-electron PySCF's, by up to 0.6 eV, and some metals' were off by as large a share or more. A small shift whose initial- and final-state parts nearly cancel can be off by a larger one. A member with unlike atoms of an element gives the sort that its note names. Unless the quantity names an element, that atom can be of another element from one member to the next, as the one that binds comes first. Outside metals each face has its own zero, its vacuum level, so a change of binding energy between faces includes that of their potentials, and spectra wouldn't show it as it stands. Members can differ in their site and coverage, and their own records have the known errors."], "members": [{"member": "bare C54-TiSi₂(001)", "note": "1s of C in GaEt3, bonded to 2 H, C and Ga, and to Ti of the surface; its sort is unchecked against measurements", "r²SCAN": 284.11, "RPBE": 284.11, "PBEsol": 284.2}, {"member": "bare CoSi₂(111), ending in a Si–Co–Si trilayer", "note": "1s of C in GaEt3 (which has no bond to the surface), bonded to 2 H, C and Ga; its own record has a doubt; its sort is unchecked against measurements", "r²SCAN": 282.19, "RPBE": 282.34, "PBEsol": 282.45}, {"member": "bare NiSi(010), in the setting Pnma, whose b is the shortest axis", "note": "1s of C in GaEt3, bonded to 2 H, C and Ga, and to Ni of the surface; its own record has a doubt; its sort is unchecked against measurements", "r²SCAN": 283.45, "RPBE": 283.52, "PBEsol": 283.62}, {"member": "bare RuAl(110)", "note": "1s of C in GaEt3, bonded to 2 H and C, and to Ru of the surface; its own record has a doubt; its sort is unchecked against measurements", "r²SCAN": 283.79, "RPBE": 283.86, "PBEsol": 283.96}], "agreement": {"margin": 0.1, "all methods": {"on_each_member's_sign": {"agree": 4, "disagree": 0}, "on_each_pair's_order": {"agree": 6, "disagree": 0}}, "RPBE against r²SCAN": {"on_each_member's_sign": {"agree": 4, "disagree": 0}, "on_each_pair's_order": {"agree": 6, "disagree": 0}, "mean_difference": 0.0725, "mean_absolute_difference_as_percent_of_the_mean_size": 0.0, "mean_absolute_difference_in_changes_between_members_as_percent_of_their_mean_size": 7.4}, "PBEsol against r²SCAN": {"on_each_member's_sign": {"agree": 4, "disagree": 0}, "on_each_pair's_order": {"agree": 6, "disagree": 0}, "mean_difference": 0.172, "mean_absolute_difference_as_percent_of_the_mean_size": 0.1, "mean_absolute_difference_in_changes_between_members_as_percent_of_their_mean_size": 8.4}}}, {"quantity": "shift from free GaEt3's C bonded to 2 H, C and Ga, in eV", "methods_and_checks": ["Plane-wave PAW DFT in VASP 6.6.1, as the difference of total energies with and without a core hole, corrected on a surface for the hole's periodic images. Each functional takes the same structure, which r²SCAN+rVV10 in our DFT code relaxed, mostly from a learned potential's proposal. Each element's binding energies are tied to one measured line, so the functionals' agreement on their size shows little, and it's their changes between members that test them. The runs have a frozen core, and on our test molecules r²SCAN's 2p shifts of Al, Si, P and S were on average 6 to 7% larger than all-electron PySCF's, by up to 0.6 eV, and some metals' were off by as large a share or more. A small shift whose initial- and final-state parts nearly cancel can be off by a larger one. A member with unlike atoms of an element gives the sort that its note names. Unless the quantity names an element, that atom can be of another element from one member to the next, as the one that binds comes first. Outside metals each face has its own zero, its vacuum level, so a change of binding energy between faces includes that of their potentials, and spectra wouldn't show it as it stands. Members can differ in their site and coverage, and their own records have the known errors."], "members": [{"member": "bare C54-TiSi₂(001)", "note": "1s of C in GaEt3, bonded to 2 H, C and Ga, and to Ti of the surface; counted from free GaEt3's C bonded to 2 H, C and Ga; its sort is unchecked against measurements", "r²SCAN": -1.61, "RPBE": -1.67, "PBEsol": -1.57}, {"member": "bare CoSi₂(111), ending in a Si–Co–Si trilayer", "note": "1s of C in GaEt3 (which has no bond to the surface), bonded to 2 H, C and Ga; counted from free GaEt3's C bonded to 2 H, C and Ga; its own record has a doubt; its sort is unchecked against measurements", "r²SCAN": -2.01, "RPBE": -2.05, "PBEsol": -1.96}, {"member": "bare NiSi(010), in the setting Pnma, whose b is the shortest axis", "note": "1s of C in GaEt3, bonded to 2 H, C and Ga, and to Ni of the surface; counted from free GaEt3's C bonded to 2 H, C and Ga; its own record has a doubt; its sort is unchecked against measurements", "r²SCAN": -1.32, "RPBE": -1.39, "PBEsol": -1.26}, {"member": "bare RuAl(110)", "note": "1s of C in GaEt3, bonded to 2 H and C, and to Ru of the surface; counted from free GaEt3's C bonded to 2 H, C and Ga; its own record has a doubt; its sort is unchecked against measurements", "r²SCAN": -0.95, "RPBE": -1.01, "PBEsol": -0.85}], "agreement": {"margin": 0.1, "all methods": {"on_each_member's_sign": {"agree": 4, "disagree": 0}, "on_each_pair's_order": {"agree": 6, "disagree": 0}}, "RPBE against r²SCAN": {"on_each_member's_sign": {"agree": 4, "disagree": 0}, "on_each_pair's_order": {"agree": 6, "disagree": 0}, "mean_difference": -0.0575, "mean_absolute_difference_as_percent_of_the_mean_size": 3.9, "mean_absolute_difference_in_changes_between_members_as_percent_of_their_mean_size": 2.6}, "PBEsol against r²SCAN": {"on_each_member's_sign": {"agree": 4, "disagree": 0}, "on_each_pair's_order": {"agree": 6, "disagree": 0}, "mean_difference": 0.0625, "mean_absolute_difference_as_percent_of_the_mean_size": 4.2, "mean_absolute_difference_in_changes_between_members_as_percent_of_their_mean_size": 5.5}}}, {"quantity": "shift from free GaEt3's C bonded to 3 H and C, in eV", "methods_and_checks": ["Plane-wave PAW DFT in VASP 6.6.1, as the difference of total energies with and without a core hole, corrected on a surface for the hole's periodic images. Each functional takes the same structure, which r²SCAN+rVV10 in our DFT code relaxed, mostly from a learned potential's proposal. Each element's binding energies are tied to one measured line, so the functionals' agreement on their size shows little, and it's their changes between members that test them. The runs have a frozen core, and on our test molecules r²SCAN's 2p shifts of Al, Si, P and S were on average 6 to 7% larger than all-electron PySCF's, by up to 0.6 eV, and some metals' were off by as large a share or more. A small shift whose initial- and final-state parts nearly cancel can be off by a larger one. A member with unlike atoms of an element gives the sort that its note names. Unless the quantity names an element, that atom can be of another element from one member to the next, as the one that binds comes first. Outside metals each face has its own zero, its vacuum level, so a change of binding energy between faces includes that of their potentials, and spectra wouldn't show it as it stands. Members can differ in their site and coverage, and their own records have the known errors."], "members": [{"member": "bare C54-TiSi₂(001)", "note": "1s of C in GaEt3, bonded to 3 H and C, and to Ti of the surface; counted from free GaEt3's C bonded to 3 H and C; its sort is unchecked against measurements", "r²SCAN": -1.56, "RPBE": -1.65, "PBEsol": -1.55}, {"member": "bare CoSi₂(111), ending in a Si–Co–Si trilayer", "note": "1s of C in GaEt3 (which has no bond to the surface), bonded to 3 H and C; counted from free GaEt3's C bonded to 3 H and C; its sort is unchecked against measurements", "r²SCAN": -1.65, "RPBE": -1.69, "PBEsol": -1.62}, {"member": "bare NiSi(010), in the setting Pnma, whose b is the shortest axis", "note": "1s of C in GaEt3, bonded to 3 H and C; counted from free GaEt3's C bonded to 3 H and C; its own record has a doubt; its sort is unchecked against measurements", "r²SCAN": -1.48, "RPBE": -1.57, "PBEsol": -1.48}, {"member": "bare RuAl(110)", "note": "1s of C in GaEt3, bonded to 3 H and C; only 1 of the 3 such atoms; counted from free GaEt3's C bonded to 3 H and C; its own record has a doubt; its sort is unchecked against measurements", "r²SCAN": -1.17, "RPBE": -1.28, "PBEsol": -1.13}], "agreement": {"margin": 0.1, "all methods": {"on_each_member's_sign": {"agree": 4, "disagree": 0}, "on_each_pair's_order": {"agree": 4, "disagree": 0, "too_close_to_tell": 2}}, "RPBE against r²SCAN": {"on_each_member's_sign": {"agree": 4, "disagree": 0}, "on_each_pair's_order": {"agree": 4, "disagree": 0, "too_close_to_tell": 2}, "mean_difference": -0.0825, "mean_absolute_difference_as_percent_of_the_mean_size": 5.6, "mean_absolute_difference_in_changes_between_members_as_percent_of_their_mean_size": 13.8}, "PBEsol against r²SCAN": {"on_each_member's_sign": {"agree": 4, "disagree": 0}, "on_each_pair's_order": {"agree": 4, "disagree": 0, "too_close_to_tell": 2}, "mean_difference": 0.02, "mean_absolute_difference_as_percent_of_the_mean_size": 1.4, "mean_absolute_difference_in_changes_between_members_as_percent_of_their_mean_size": 9.2}}}, {"quantity": "shift from the substrate's own line, of a surface atom that the species has changed, in eV", "methods_and_checks": ["Plane-wave PAW DFT in VASP 6.6.1, as the difference of total energies with and without a core hole, corrected on a surface for the hole's periodic images. Each functional takes the same structure, which r²SCAN+rVV10 in our DFT code relaxed, mostly from a learned potential's proposal. Each element's binding energies are tied to one measured line, so the functionals' agreement on their size shows little, and it's their changes between members that test them. The runs have a frozen core, and on our test molecules r²SCAN's 2p shifts of Al, Si, P and S were on average 6 to 7% larger than all-electron PySCF's, by up to 0.6 eV, and some metals' were off by as large a share or more. A small shift whose initial- and final-state parts nearly cancel can be off by a larger one. A member with unlike atoms of an element gives the sort that its note names. Unless the quantity names an element, that atom can be of another element from one member to the next, as the one that binds comes first. Outside metals each face has its own zero, its vacuum level, so a change of binding energy between faces includes that of their potentials, and spectra wouldn't show it as it stands. Members can differ in their site and coverage, and their own records have the known errors."], "members": [{"member": "bare C54-TiSi₂(001)", "note": "2p3/2 of surface Ti bonded to H and 8 Si, and to C and Ga of the species; its sort is unchecked against measurements", "r²SCAN": 0.73, "RPBE": 0.66, "PBEsol": 0.67}, {"member": "bare NiSi(010), in the setting Pnma, whose b is the shortest axis", "note": "2p3/2 of surface Ni bonded to 4 Si, and to C and Ga of the species; its own record has a doubt; its sort is unchecked against measurements", "r²SCAN": -0.53, "RPBE": -0.52, "PBEsol": -0.51}, {"member": "bare RuAl(110)", "note": "3d5/2 of surface Ru bonded to 6 Al and 4 Ru, and to C and Ga of the species; its own record has a doubt; its sort is unchecked against measurements", "r²SCAN": 0.27, "RPBE": 0.24, "PBEsol": 0.24}], "agreement": {"margin": 0.1, "all methods": {"on_each_member's_sign": {"agree": 3, "disagree": 0}, "on_each_pair's_order": {"agree": 3, "disagree": 0}}, "RPBE against r²SCAN": {"on_each_member's_sign": {"agree": 3, "disagree": 0}, "on_each_pair's_order": {"agree": 3, "disagree": 0}, "mean_difference": -0.03, "mean_absolute_difference_as_percent_of_the_mean_size": 7.2, "mean_absolute_difference_in_changes_between_members_as_percent_of_their_mean_size": 6.3}, "PBEsol against r²SCAN": {"on_each_member's_sign": {"agree": 3, "disagree": 0}, "on_each_pair's_order": {"agree": 3, "disagree": 0}, "mean_difference": -0.0233, "mean_absolute_difference_as_percent_of_the_mean_size": 7.2, "mean_absolute_difference_in_changes_between_members_as_percent_of_their_mean_size": 6.3}}}]}